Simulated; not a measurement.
{"formula": "SrMoMnP2", "space_group": "I-4m2", "property": "magnetic ground state among collinear orders", "method": {"name": "r²SCAN", "program": "dft", "known_error": "On metals of V to Ni other than oxides and halides in our tests, it told rightly whether a magnet has a net moment or is an antiferromagnet in 82 of 96, made strong magnets' net moments 14% too large on average, and gave moments to 13 of 22 that have no magnetic order. Its competing phases and elements may have used any of our builds. Put on one zero, their energies agreed within 0.13 meV per atom in nine of ten, but about one magnetic run in fifty ended in another state."}, "notes": ["The moments are spins alone, and a site's is that within a sphere whose radius is about 0.4 of its atom's shortest bond.", "Moments that are too large can reverse the polarisation's sign, as they do in iron.", "In our tests r²SCAN made most magnetic metals' net moments too large, a few by over half. A weak moment can be several times too large, and even a large one may not be real."], "caution": "Some of these results are doubtful; see the notes after them.", "values": {"magnetic_order": "ferromagnetic", "kind_of_order_is_decided_in_this_method": true, "net_moment_μB_per_formula_unit": 3.15, "magnetisation_T": 0.38, "site_moments_μB": {"Sr": -0.03, "Mn": 3.2, "P": -0.04}, "spin_polarisation_at_fermi_level_percent": -24, "list_of_orders": [{"order": "parallel spins", "energy_meV_per_magnetic_atom": 0}, {"order": "spins opposed in none of the Mn–Mn pairs at 3.94 Å and half at 6.80 Å", "energy_meV_per_magnetic_atom": 11.7}, {"order": "spins opposed in none of the Mn–Mn pairs at 3.94 Å and all at 6.80 Å", "energy_meV_per_magnetic_atom": 26}, {"order": "spins opposed in half of the Mn–Mn pairs at 3.94 Å and half at 6.80 Å", "energy_meV_per_magnetic_atom": 107}, {"order": "spins opposed in all of the Mn–Mn pairs at 3.94 Å and half at 6.80 Å", "energy_meV_per_magnetic_atom": 238}]}, "structure": {"cell": {"a": 3.939, "c": 12.418}, "sites": [["Sr", "2a", 0, 0, 0], ["Mo", "2c", 0, 0.5, 0.25], ["Mn", "2d", 0, 0.5, 0.75], ["P", "4e", 0, 0, 0.3606]], "relaxed_in": "r²SCAN", "starting_structure": "a calculated one from the Alexandria database"}, "ground_state": {"method": "r²SCAN", "program": "dft", "energy_above_hull_meV_per_atom": 78}, "notes_on_the_results": {"notes": ["By their coarse meshes of k-points, the list's energies can be several meV off.", "The polarisation is averaged over about 0.1 eV, and is negative since it favours the minority spin.", "This is the lowest state found from five collinear starts. The list's distances and energies, per Mn, are from rougher runs with fewer k-points, on the structure relaxed from parallel spins. With the two compared states relaxed and with the full k-points, the best other state of short period (spins opposed in none of the pairs at 3.94 Å and all at 6.80 Å) lies 24 meV per Mn higher. An order that turns over less often, as with two layers up and two down, or unevenly, as with one spin in four, lies closer to parallel spins, at +11.1 meV per Mn with the full k-points, but isn't counted as the best other state."]}}